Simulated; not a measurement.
{"formula": "NaTl2MoF6", "space_group": "Fm-3m", "property": "Bader charges", "method": {"name": "r²SCAN+U (U = 2.7 eV on Mo), with Bader's analysis of the density", "program": "our DFT code", "known_error": "In our tests on over 100 crystals, our DFT code's and VASP's mean charges of an element differed by 0.01 e in the median, and by about 0.3 e at most, in perchlorates, where our DFT code's match a calculation with all the electrons."}, "notes": ["A Bader charge is not an oxidation state: in a salt it's usually smaller, and in an alloy it also counts how the atoms share the space.", "Our own script averages the atoms' charges, and gives any maximum of the density on a bond between two like atoms of a non-metal or metalloid to those atoms.", "The values leave out spin–orbit coupling.", "The remaining notes are on the crystal's structure and ground state.", "The gap in r²SCAN+U may be too narrow, but a U on Mo or W can also open a gap in a crystal that is really a metal.", "r²SCAN+U can choose the wrong magnetic order, or give one to a crystal that really has none."], "caution": "The crystal's structure or ground state is in some doubt; see the notes after the results.", "values": {"mean_charges_e": {"Na": 0.91, "Tl": 0.89, "Mo": 2.14, "F": -0.8}, "mean_basin_volumes_Å3": {"Na": 7.5, "Tl": 27.2, "Mo": 12.1, "F": 14.3}}, "structure": {"cell": {"a": 8.615}, "sites": [["Na", "4a", 0, 0, 0], ["Tl", "8c", 0.25, 0.25, 0.25], ["Mo", "4b", 0.5, 0.5, 0.5], ["F", "24e", 0.2605, 0, 0]], "relaxed_in": "r²SCAN+U (U = 2.7 eV on Mo)", "starting_structure": "a measured one from the Crystallography Open Database"}, "ground_state": {"method": "r²SCAN+U", "program": "our DFT code", "energy_above_hull_meV_per_atom": 0, "magnetic_order": "ferromagnetic", "kind_of_order_is_decided_in_this_method": false}, "notes_on_the_results": {"notes": ["The remaining notes are on the crystal's structure and ground state.", "The magnetic order is undecided, since the lowest states are too close to rank with confidence."]}, "run_times": {"this_property": ["Our DFT code, r²SCAN+U single point with Bader charges (10 atoms, 6×6×6 k-mesh, spin-polarised): 18 s on 4 vCPUs (AMD EPYC)."]}}